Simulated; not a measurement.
{"formula": "VMo3", "space_group": "Immm", "property": "relaxed structure and formation energy", "method": {"name": "r²SCAN", "program": "dft", "known_error": "On alloys and other crystals with few anions or none in our tests, it missed measured formation enthalpies by 0.05 eV per atom and volumes by 1.5% on average. Its competing phases and elements may have used any of our builds. Put on one zero, their energies agreed within 0.13 meV per atom in nine of ten, but about one magnetic run in fifty ended in another state."}, "notes": ["A learned potential took the relaxation's first steps, and DFT finished it. No distortion of lower symmetry was looked for, except any that an order of spins or orbitals brings, so the crystal may be unstable against one.", "The hull is built from a list of measured and predicted phases of these elements, in the same method. Most of those were relaxed by a learned potential and then loosely by DFT, which in a few left the potential's cell as it was.", "In our tests the cohesive energies of 22 transition metals missed by 0.4 eV per atom on average, and a compound carries its elements' errors in proportion.", "The states at the Fermi level are averaged over about 0.1 eV.", "A label such as Mo1 counts that element's sites, in the structure's order.", "The formation energy is relative to bcc V and bcc Mo."], "caution": "Some of these results are doubtful; see the notes after them.", "values": {"formation_energy_eV_per_atom": -0.104, "energy_above_hull_meV_per_atom": 2, "cohesive_energy_eV_per_atom": 5.49, "band_gap_eV": 0.0, "states_at_fermi_level_per_eV_per_atom": 0.48, "unenhanced_sommerfeld_coefficient_mJ_per_K2_per_mol_of_atoms": 1.12, "density_g_per_cm3": 9.38, "volume_Å3_per_atom": 15.0, "magnetic_order": "none", "dimensions_of_bonding": 3, "is_polar": false, "nearest_neighbours_Å": {"Mo–Mo": 2.69, "V–Mo": 2.69}, "neighbours": {"V": "12 Mo (8 at 2.69 and 4 at 3.11 Å) and 2 V at 3.11 Å", "Mo1": "4 V at 2.69 Å and 10 Mo (4 at 2.69, 4 at 3.10 and 2 at 3.11 Å)", "Mo2": "10 Mo (6 at 2.69, 2 at 3.10 and 2 at 3.11 Å) and 4 V (2 at 2.69 and 2 at 3.11 Å)"}, "lowest_mixture_of_other_formulas": [{"formula": "V2Mo7", "space_group": "P-3m1", "share_of_atoms": 0.75, "formation_energy_eV_per_atom": -0.098, "structure_is_by_analogy": true}, {"formula": "VMo2", "space_group": "I4/mmm", "share_of_atoms": 0.25, "formation_energy_eV_per_atom": -0.131, "structure_is_from": "Alexandria"}], "energy_above_that_mixture_meV_per_atom": 2}, "structure": {"cell": {"a": 3.111, "b": 4.39, "c": 8.787}, "sites": [["V", "2a", 0, 0, 0], ["Mo", "2c", 0.5, 0.5, 0], ["Mo", "4j", 0.5, 0, 0.2499]], "relaxed_in": "r²SCAN", "before_relaxation": {"source": "a calculated one from the Alexandria database", "space_group": "Immm", "cell": {"a": 3.125, "b": 4.419, "c": 8.825}, "sites": [["V", "2a", 0, 0, 0], ["Mo", "2c", 0.5, 0.5, 0], ["Mo", "4j", 0.5, 0, 0.2495]]}}, "notes_on_the_results": {"notes": ["Another structure of this formula, one built by analogy with a form of VW₃, in space group Fm-3m, lies 1 meV per atom above the crystal, which counts as a tie, and has nearly the same volume.", "No lower state came from starting with parallel or opposed spins."]}, "run_times": {"relaxation_and_ground_state": ["The learned potential PET-OMat, first guess at the structure, which DFT may not use (4 atoms): 8 s on 4 vCPUs (Intel Xeon).", "r²SCAN single point, 11 runs: from 6 s (4 atoms, 160 k-points, spin-polarised) to 30 s (8 atoms, 288 k-points, spin-polarised, light settings) on 4 vCPUs (Intel Xeon), summing to 2.6 min.", "r²SCAN relaxation (4 atoms, 648 k-points, 6 steps): 12 s on 4 vCPUs (Intel Xeon).", "r²SCAN relaxation (4 atoms, 3,645 k-points, 6 steps): 21 s on 16 vCPUs (Intel Xeon).", "r²SCAN single point with band energies (4 atoms, 800 k-points, bands at 520 k-points): 15 s on 4 vCPUs (Intel Xeon).", "Together these used 18 vCPU-minutes."]}}